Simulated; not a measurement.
{"formula": "InI", "space_group": "Cmcm", "property": "the band gap in LAK, TASK, mTASK or HLE17, semilocal stand-ins for a hybrid", "method": {"name": "a meta-GGA made for gaps, starting from the crystal as relaxed in r²SCAN+rVV10", "program": "VASP 6.6.1", "settings": {"functional": "TASK"}, "run_in": "TASK", "in_general": "Each meta-GGA is self-consistent on the ground state's structure and magnetic order, without spin–orbit coupling. In our tests against measured gaps, mean errors for s–p semiconductors and wide-gap insulators were: TASK +0.1 and −0.5 eV, mTASK +0.4 and +0.5, LAK −0.2 and −2.4, HLE17 −0.3 and −1.7, and r²SCAN −0.6 and −2.5. All were low for oxides with empty d shells, and TASK averaged −0.7 in oxides and fluorides. VASP gives the levels, and our own scripts find the band edges. Any check in GPAW calls Libxc through a wrapper of our own for LAK and HLE17, and makes some of its PAW files afresh."}, "values": {"band_gap_in_TASK_in_eV": 2.02, "excess_of_the_least_direct_gap_over_the_band_gap_in_TASK_in_eV": 0.19}, "structure": {"cell": {"a": 4.831, "b": 12.653, "c": 4.711}, "sites": [["In", "4c", 0, 0.0995, 0.25], ["I", "4c", 0, 0.353, 0.25]], "relaxed_in": "r²SCAN+rVV10", "starting_structure": "a measured one from the Crystallography Open Database"}, "notes_on_the_results": {"notes": ["Band gap in TASK, by VASP, on the structure that r²SCAN+rVV10 gave: 2.02 eV, indirect, from a point near k = (0.42, 1, 0) to a point near k = (0, 1, 0.32). The least direct gap is 2.21 eV, at a point near k = (0, 1, 0.32). Here k is in the reciprocal axes of the conventional cell.", "Band gap in r²SCAN+rVV10 itself, by our DFT code in the ground state: 1.23 eV, indirect, from a point near k = (0.42, 1, 0) to a point near k = (0, 1, 0.32)."]}, "run_times": {"this_calculation": ["VASP, TASK ground state and band-edge search (4 atoms, 75 k-points): 94 s on 16 vCPUs (Intel Xeon)."]}}